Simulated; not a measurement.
{"defect": "F in place of O", "place": "2.1 Å from the electrode's outer plane at interface 1", "stack": "amorphous HfO₂ between W(110) electrodes", "series": ["F in place of O, in a stack of amorphous HfO₂ between W(110) electrodes, by its depth", "Impurities in place of O at interface 1, in a stack of amorphous HfO₂ between W(110) electrodes, by the element", "F in place of O at the interface, for amorphous HfO₂ between electrodes, by the electrode"], "model": "The clean cell has 236 atoms and an area of 114 Å², with sides of 10.4 and 11.0 Å. It repeats the electrode and the oxide with no vacuum, so it's a shorted capacitor with two interfaces, whose outer planes of metal are 19.4 Å apart. The electrode is 5 atomic planes of bcc W(110). It has r²SCAN's lattice. The oxide has its exact formula, with no further oxygen for the electrode. So thin a glass lies partly in layers along the electrodes. In r²SCAN this glass's bands lie about 0.3 eV lower in its middle than near its faces, which a charged defect feels, and which the given edges average out. The learned potential PET-MAD melted the oxide and cooled it over 19 ps to its bulk's density, with springs that kept the electrode whole and the layers from mixing. r²SCAN took one of 2 such stacks, in which less space charge was frozen than in the lowest, moved oxygen between its faces and its middle to let out a frozen charge, tried 56 local disturbances on it (none of the last round lowered it by over 0.06 eV), and relaxed its atoms and period. It is one model, and a real interface has many structures. A barrier comes from a straight line through the oxide's inner potentials, extended towards the metal, though in a glass they can bend. ", "method": "Plane-wave PAW DFT, with waves that fade out about a cutoff of 510 eV and end at 561, a shifted 2×2×1 k-mesh and 0.2 eV of Gaussian smearing, extrapolated to none. The meta-GGA r²SCAN relaxed all the atoms. The screened hybrid HSE06, the meta-GGA LAK and the GGA PBEsol are single points on its structures. Each functional's last run had a search for lower electronic states, and a free spin unless a note says otherwise. A hybrid gives the oxide the widest gap of these, and is the least suited to the metal. The learned potential PET-MAD relaxed 14 starts at this site. r²SCAN relaxed 3 of the resulting forms. Before r²SCAN's lowest form was chosen, another learned potential relaxed 64 distortions of the best so far, and r²SCAN relaxed 3 of the new forms that it gave. The lattice is the clean stack's. Every formation energy includes r²SCAN's step to a 4×4×1 mesh, which is −0.06 eV. The oxide's band edges are its bulk's in the same functional, lined up by the potential at its inner atoms. A glass's lie in the tails of its bands. The cell is neutral, so any charge on the defect comes from the electrodes, whose Fermi level sets it. Every value is for this cell's 8.8 × 10¹³ defects per cm², with no correction to a lone defect. Inside the oxide that density favours smaller charges, lowers a positive defect's levels and raises a negative one's. No value has vibrations or temperature.", "known_errors": "Against 10 measured barriers for electrons, in stacks with stoichiometric interfaces, HSE06 was 1.34 eV off on average (42% of their size), mostly too low. That failed our check, as it did no better between like cases than predicting no change. Against 8 measured barriers for electrons, in stacks with oxidised interfaces, HSE06 was 0.80 eV off on average (25% of their size), mostly too low. That failed our check, as it did no better between like cases than predicting no change. A defect's shift of the barrier had the measured sign in 9 of 9 cases in HSE06, as a median over sites, though 7 of those medians were under 0.1 eV. No formation energy or size of a shift was checked. Where this model's barriers differ from a real gate's, a defect inside the oxide can take another charge there, and its energy differs by about its charge times that. In r²SCAN, doubling the cell's area (at one k-point) lowered the formation energies of charged defects inside the oxide by 0.07 to 0.21 eV in HfO₂ (four cases, averaging 3.5% of their mean size) and by 0.4 to 0.5 eV in SiO₂ (three, 23%). It moved two in amorphous Al₂O₃ by −0.1 and +0.7 eV, the second of which had rebuilt the small cell's glass, and two at an interface by up to 0.06 eV. A harder search, from other random starts, agreed within 0.02 eV in 22 of 23 sampled cases, and lowered one O vacancy in a glass by 1.4 eV (23%). Both used only PET-MAD. Further starts from another learned potential lowered 5 of 50 cases by over 0.1 eV, by a median of 0.4 eV (19%) and up to 4.8, and the method says whether this case had those. No search annealed, so a lower form can still be missed, above all in a glass.", "conventions": "A formation energy exchanges atoms with F₂ molecules and O₂ molecules. Edges and peaks count from the Fermi level, and the near atoms' places from the defect, with z rising through the oxide from interface 1 to 2. The barrier runs from the Fermi level to the oxide's conduction edge. The bands' shift fades towards a far electrode because the two are shorted. The barrier's shift follows that of the bands back to the nearer interface, and a positive one raises the electrode's effective work function. A peak is one in the density of Kohn–Sham states on the oxide's atoms near the defect, between −5 and +2.8 eV, and isn't a charge transition level. An orbital of both spins that lay wholly on those atoms would count as two states.", "the_site_in_the_clean_stack_in_r²SCAN": [{"atom": "O82", "bonds_angstrom": ["Hf 2.04", "W 2.09", "W 2.14", "W 2.16"], "bader_charge": -1.33}], "electron_barrier_of_the_clean_interface_eV": {"HSE06": 1.6, "LAK": 1.29, "r²SCAN": 1.22, "PBEsol": 1.01}, "agreement_of_the_functionals": {"formation_energy": "opposite signs, with a spread of 0.39 eV, or 220% of its mean size", "shift_of_the_barrier": "the same sign in all, with a spread of 0.04 eV, or 35% of its mean size"}, "relaxed_structure": {"r²SCAN": {"bonds_angstrom": {"F237": {"Hf146": 2.18, "W69": 2.19, "Hf192": 2.26}}, "new_bonds_between_host_atoms_angstrom": {"W68–Hf146": 3.5, "W73–O197": 2.32}, "broken_bonds_angstrom": {"Hf139–O197": 3.15}, "largest_move_of_a_host_atom_angstrom": {"within 5 Å": 0.69, "beyond": 0.13}, "near_atoms_angstrom": {"F237": [0.0, 0.0, 0.0], "Hf146": [1.64, -1.12, 0.91], "W69": [0.8, -0.35, -2.01], "Hf192": [0.0, 2.19, 0.55], "O213": [1.82, 1.02, 1.25], "O85": [-0.8, 1.13, 2.13], "O154": [-1.63, -1.66, 1.2], "O135": [-2.03, 1.82, -0.3], "W70": [-1.94, 0.45, -2.0], "O234": [0.69, -1.25, 2.92], "Hf99": [-1.42, -0.69, 2.96], "W66": [0.63, 2.51, -2.22], "W74": [-1.64, -2.23, -2.13], "W73": [0.94, -3.05, -1.99], "O164": [1.61, -3.18, 1.52], "Hf167": [-3.48, -1.64, 0.6], "O143": [3.5, -1.29, 1.26]}}}, "other_minima_without_the_electronic_search": {"r²SCAN": [{"eV_higher": 0.43, "bonded_to": "two W and one Hf"}, {"eV_higher": 0.51, "bonded_to": "three W"}]}, "electrons": {"HSE06": {"oxide_edges_nearest_the_defect_in_the_clean_stack_eV": {"valence": -3.96, "conduction": 1.6}, "those_edges_as_the_layer_of_defects_shifts_them_eV": {"valence": -3.88, "conduction": 1.68}, "peaks_that_it_adds_in_that_gap": "none found", "bader_electrons_gained_by_the_electrode": 0.53, "bader_charges": {"F237": -0.83, "Hf146": 2.53, "W69": -0.01, "Hf192": 2.48}, "their_changes_from_the_clean_stack": {"Hf146": -0.16, "W69": -0.18, "Hf192": 0.05}, "spin_on_the_near_atoms_muB": 0.0, "shift_of_the_oxide's_bands_eV_by_distance_from_that_interface": {"4 Å": 0.08, "7 Å": 0.09, "10 Å": 0.08, "13 Å": 0.06, "15 Å": 0.03}}, "LAK": {"oxide_edges_nearest_the_defect_in_the_clean_stack_eV": {"valence": -3.3, "conduction": 1.29}, "those_edges_as_the_layer_of_defects_shifts_them_eV": {"valence": -3.21, "conduction": 1.37}, "peaks_that_it_adds_in_that_gap": "none found", "bader_electrons_gained_by_the_electrode": 0.54, "bader_charges": {"F237": -0.82, "Hf146": 2.53, "W69": -0.04, "Hf192": 2.49}, "their_changes_from_the_clean_stack": {"Hf146": -0.16, "W69": -0.2, "Hf192": 0.04}, "spin_on_the_near_atoms_muB": 0.17, "shift_of_the_oxide's_bands_eV_by_distance_from_that_interface": {"4 Å": 0.08, "7 Å": 0.09, "10 Å": 0.08, "13 Å": 0.06, "15 Å": 0.03}}, "r²SCAN": {"oxide_edges_nearest_the_defect_in_the_clean_stack_eV": {"valence": -3.22, "conduction": 1.22}, "those_edges_as_the_layer_of_defects_shifts_them_eV": {"valence": -3.15, "conduction": 1.29}, "peaks_that_it_adds_in_that_gap": "none found", "bader_electrons_gained_by_the_electrode": 0.51, "bader_charges": {"F237": -0.81, "Hf146": 2.47, "W69": 0.0, "Hf192": 2.43}, "their_changes_from_the_clean_stack": {"Hf146": -0.17, "W69": -0.17, "Hf192": 0.05}, "spin_on_the_near_atoms_muB": 0.0, "shift_of_the_oxide's_bands_eV_by_distance_from_that_interface": {"4 Å": 0.07, "7 Å": 0.08, "10 Å": 0.07, "13 Å": 0.05, "15 Å": 0.03}}, "PBEsol": {"oxide_edges_nearest_the_defect_in_the_clean_stack_eV": {"valence": -2.88, "conduction": 1.01}, "those_edges_as_the_layer_of_defects_shifts_them_eV": {"valence": -2.83, "conduction": 1.06}, "peaks_that_it_adds_in_that_gap": "none found", "bader_electrons_gained_by_the_electrode": 0.48, "bader_charges": {"F237": -0.79, "Hf146": 2.36, "W69": 0.02, "Hf192": 2.31}, "their_changes_from_the_clean_stack": {"Hf146": -0.17, "W69": -0.15, "Hf192": 0.05}, "spin_on_the_near_atoms_muB": 0.0, "shift_of_the_oxide's_bands_eV_by_distance_from_that_interface": {"4 Å": 0.06, "7 Å": 0.06, "10 Å": 0.05, "13 Å": 0.05, "15 Å": 0.02}}}, "run_times": ["search of the defect's forms with the learned potential PET-MAD (236 atoms): 178 s on 16 vCPUs (Intel Xeon).", "relaxation with r²SCAN, 7 runs (236 atoms): 138 to 929 s each on 16 vCPUs (AMD EPYC, Intel Xeon).", "single point with r²SCAN, 4 runs (236 atoms): 523 to 1,199 s each on 32 vCPUs (AMD EPYC, Intel Xeon).", "relaxations with a learned potential, and not DFT (236 atoms): 15 s on one shared H100.", "single point with HSE06, 2 runs (236 atoms): 273 to 328 s each on one H200.", "single point with LAK, 2 runs (236 atoms): 2,109 to 3,771 s each on 32 vCPUs (AMD EPYC, Intel Xeon).", "single point with PBEsol, 2 runs (236 atoms): 424 to 723 s each on 32 vCPUs (AMD EPYC, Intel Xeon)."]}